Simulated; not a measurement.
{"formula": "MoSi2", "space_group": "I4/mmm", "property": "pair of antisites", "of": {"defect": "Mo and Si on each other's sites", "charge": 0}, "method": {"name": "r²SCAN supercell, relaxed in a fixed cell", "program": "dft", "known_error": "It wasn't checked against measurement; in seven tests a larger cell changed it by up to 0.34 eV, and may change it by more where the two atoms aren't neighbours or leave their sites."}, "notes": ["Two nearby atoms of unlike elements, from among Mo and Si, were exchanged in a supercell of 60 atoms that repeats every 10.1 Å, and all atoms were relaxed in the fixed cell."], "structure": {"cell": {"a": 3.202, "c": 7.819}, "sites": [["Mo", "2a", 0, 0, 0], ["Si", "4e", 0, 0, 0.3353]], "relaxed_in": "r²SCAN", "starting_structure": "a measured one from the Crystallography Open Database"}, "values": {"energy_to_exchange_two_nearby_atoms_eV": 6.02}, "ground_state": {"method": "r²SCAN", "program": "dft", "energy_above_hull_meV_per_atom": 0, "magnetic_order": "none"}, "notes_on_the_results": {"notes": ["The cheapest pair is Mo–Si (2.60 Å), whose exchange takes 6.02 eV.", "The mean distance to the atoms that were nearest to each site goes from 2.61 to 2.65 Å with Si on Mo's site and from 2.61 to 2.76 Å with Mo on Si's site. The distances that shorten by 0.4 Å or more, to under 3.6 Å, are 2 Mo–Si from 3.20 to 2.67 Å. One Mo atom moves by 0.7 Å.", "A learned potential (PET-OMat) gave DFT its first guesses, and found no other low minimum by pushing the atoms around this pair, leaving aside any in which it goes back. Also relaxed: Mo–Si (2.62 Å), 1.50 eV higher."]}, "run_times": {"this_property": ["The learned potential PET-OMat, relaxations of a supercell with an antisite pair (60 atoms, 2 defect positions): 31 s on 16 vCPUs (AMD EPYC).", "r²SCAN relaxation in a fixed cell, 3 runs (60 atoms, 3×3×3 k-mesh): from 3.0 min (10 steps) to 8.3 min (6 steps) on 16 vCPUs (AMD EPYC), summing to 16 min.", "r²SCAN single point, 6 runs: from 20 s (3 atoms, 4,000 k-points) to 9.0 min (60 atoms, 200 k-points) on 16 vCPUs, summing to 25 min.", "r²SCAN single point (3 atoms, 540 k-points): 1 s on 4 vCPUs (AMD EPYC).", "Together these used 11 vCPU-hours.", "Its runs, timed or not, include those on the perfect crystal."]}}